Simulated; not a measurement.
{"formula": "SrAgSn3", "space_group": "I4mm", "property": "plasma frequency and Fermi velocity", "method": {"name": "r²SCAN", "program": "The DFT code and BoltzTraP2 26.3.1", "known_error": "In our tests on 28 metals, its plasma frequencies missed the measured ones by 13% in the median and were mostly too high, most of all in the magnets Fe and FeSn, at 1.7 and 2.6 times the measured."}, "notes": ["BoltzTraP2 interpolated the bands from 153 irreducible k-points. The sums over the Fermi surface are at 300 K, without spin–orbit coupling. The plasma frequency is Drude's, unscreened. All electrons are taken to have one mean free path λ, which isn't calculated. Correlations that make electrons heavier are left out.", "The remaining notes are on the crystal's structure and ground state.", "r²SCAN puts grey tin, the reference for Sn, about 0.1 eV per atom too far below white tin, the metal (against the real difference in Mehl et al., arXiv:2010.07168). So a metal's formation energy can be about 0.1 eV too high for each Sn atom, as our fit to measured intermetallics also finds, with a wide scatter. That changes its energy above the hull only where elemental Sn is a competing phase."], "values": {"plasma_frequency_eV": 4.93, "rms_fermi_velocity_1e5_m_per_s": 10.0, "resistivity_times_mean_free_path_1e-16_ohm_m2": 22.6, "lowest_plasma_frequency_eV": 2.09, "highest_plasma_frequency_eV": 5.85, "resistivity_times_mean_free_path_along_best_axis_1e-16_ohm_m2": 16.8, "resistivity_times_mean_free_path_along_worst_axis_1e-16_ohm_m2": 74.9}, "structure": {"cell": {"a": 4.981, "c": 11.335}, "sites": [["Sr", "2a", 0, 0, 0], ["Ag", "2a", 0, 0, 0.3622], ["Sn", "2a", 0, 0, 0.5996], ["Sn", "4b", 0, 0.5, 0.2488]], "relaxed_in": "r²SCAN", "starting_structure": "a calculated one from the Open Quantum Materials Database"}, "ground_state": {"method": "r²SCAN", "program": "dft", "energy_above_hull_meV_per_atom": 42, "magnetic_order": "none"}, "notes_on_the_results": {"notes": ["The plasma frequency is 5.85 eV in the ab plane and 2.09 along c, with a root mean square of 4.93. On their own k-mesh, these sums have 0.26 states per eV and atom at the Fermi level.", "The resistivity times λ is 16.8 × 10⁻¹⁶ Ω m² in the ab plane and 74.9 along c, with a harmonic mean of 22.6."]}, "run_times": {"this_property": ["r²SCAN single point with band energies, 2 runs (5 atoms, 400 k-points): 17 s (bands at 60 k-points) and 26 s (bands at 153 k-points) on 4 vCPUs (AMD EPYC).", "r²SCAN single point with band energies (5 atoms, 400 k-points, bands at 320 k-points): 18 s on 16 vCPUs (AMD EPYC).", "BoltzTraP2, band interpolation and Boltzmann transport, 2 runs (5 atoms, 5 bands): 13 s (60 irreducible k-points) and 13 s (153 irreducible k-points) on 4 vCPUs (AMD EPYC).", "Together these used 9.4 vCPU-minutes."]}}